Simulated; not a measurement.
{"formula": "Cs2NpO2(SO4)2", "space_group": "P2_1/c", "property": "electric field gradients and quadrupole couplings", "method": {"name": "r²SCAN+U (U = 1 eV on Np)", "program": "dft", "known_error": "In our tests on 74 crystals, none a known magnet or with a U, 83 quadrupole couplings lay typically 10% from the measured ones, but small ones can be far off, and in four salts with nearly degenerate d orbitals Fe's Mössbauer splittings were mostly 1.6 to 3 times too large."}, "notes": ["The gradients are for atoms at rest. Vzz is the tensor's principal value of largest size. A coupling is the size of eQVzz/h, for the isotope's tabulated quadrupole moment Q (Stone, IAEA, INDC(NDS)-0833, 2021). A site's number counts its element's sites in the structure's order.", "Spin–orbit coupling is left out, which can move the gradients at and beside Np. In our tests it moved some heavy elements' by next to nothing, and Bi's in Bi₂Se₃ by over half.", "The gradients are those of the magnetic state, whose order, uneven filling of the orbitals or slight distortion can give a site a gradient or an asymmetry that the structure's symmetry forbids. Where it makes a site's atoms differ, the largest is given. An NQR line leaves out the hyperfine field of that order, which would split it.", "The remaining notes are on the crystal's structure and ground state.", "The ground state's moments on neptunium are the spins alone, without the orbital moments that spin–orbit coupling brings. The real moments on neptunium, and their order, may be quite different, or they may vanish.", "With spin–orbit coupling a gap in r²SCAN+U is usually too narrow, so it needn't be nearer the real one than the gap without.", "r²SCAN+U can choose the wrong magnetic order, or give one to a crystal that really has none."], "caution": "Some of these results are doubtful; see the notes after them.", "structure": {"cell": {"a": 10.8, "b": 9.041, "c": 13.041, "beta": 120.97}, "sites": [["Cs", "4e", 0.2117, 0.0991, 0.4312], ["Cs", "4e", 0.2696, 0.5756, 0.3007], ["Np", "4e", 0.2811, 0.0086, 0.1409], ["S", "4e", 0.0239, 0.7447, 0.4389], ["S", "4e", 0.4849, 0.6869, 0.1402], ["O", "4e", 0.0195, 0.2022, 0.6804], ["O", "4e", 0.0938, 0.6439, 0.0318], ["O", "4e", 0.1058, 0.1877, 0.058], ["O", "4e", 0.1232, 0.6133, 0.4666], ["O", "4e", 0.202, 0.5675, 0.7178], ["O", "4e", 0.3596, 0.0838, 0.0622], ["O", "4e", 0.3587, 0.2242, 0.2823], ["O", "4e", 0.4003, 0.7141, 0.6735], ["O", "4e", 0.4346, 0.6978, 0.014], ["O", "4e", 0.4727, 0.5335, 0.1768]], "relaxed_in": "r²SCAN+U (U = 1 eV on Np)", "starting_structure": "a calculated one from the Materials Project"}, "values": {"sites": {"Cs1": {"Vzz_1e21_V_per_m2": 4.03, "asymmetry": 0.69, "isotope": "133Cs", "quadrupole_coupling_size_MHz": 0.334, "highest_NQR_line_MHz": 0.068}, "Cs2": {"Vzz_1e21_V_per_m2": 4.76, "asymmetry": 0.88, "isotope": "133Cs", "quadrupole_coupling_size_MHz": 0.395, "highest_NQR_line_MHz": 0.078}, "Np": {"Vzz_1e21_V_per_m2": null}, "S1": {"Vzz_1e21_V_per_m2": -3.68, "asymmetry": 0.83, "isotope": "33S", "quadrupole_coupling_size_MHz": 6.17, "highest_NQR_line_MHz": 3.42}, "S2": {"Vzz_1e21_V_per_m2": -2.69, "asymmetry": 0.35, "isotope": "33S", "quadrupole_coupling_size_MHz": 4.52, "highest_NQR_line_MHz": 2.3}, "O1": {"Vzz_1e21_V_per_m2": 12.7, "asymmetry": 0.04, "Vzz_axis": "towards a neighbouring S", "isotope": "17O", "quadrupole_coupling_size_MHz": 7.89, "highest_NQR_line_MHz": 2.37}, "O2": {"Vzz_1e21_V_per_m2": 12.8, "asymmetry": 0.08, "Vzz_axis": "towards a neighbouring S", "isotope": "17O", "quadrupole_coupling_size_MHz": 7.93, "highest_NQR_line_MHz": 2.38}, "O3": {"Vzz_1e21_V_per_m2": 13.7, "asymmetry": 0.02, "Vzz_axis": "towards a neighbouring S", "isotope": "17O", "quadrupole_coupling_size_MHz": 8.46, "highest_NQR_line_MHz": 2.54}, "O4": {"Vzz_1e21_V_per_m2": 13.5, "asymmetry": 0.04, "Vzz_axis": "towards a neighbouring S", "isotope": "17O", "quadrupole_coupling_size_MHz": 8.35, "highest_NQR_line_MHz": 2.5}, "O5": {"Vzz_1e21_V_per_m2": 2.46, "asymmetry": 0.12, "Vzz_axis": "towards a neighbouring Np", "isotope": "17O", "quadrupole_coupling_size_MHz": 1.52, "highest_NQR_line_MHz": 0.455}, "O6": {"Vzz_1e21_V_per_m2": 2.47, "asymmetry": 0.04, "Vzz_axis": "towards a neighbouring Np", "isotope": "17O", "quadrupole_coupling_size_MHz": 1.53, "highest_NQR_line_MHz": 0.458}, "O7": {"Vzz_1e21_V_per_m2": 12.2, "asymmetry": 0.33, "Vzz_axis": "towards a neighbouring S", "isotope": "17O", "quadrupole_coupling_size_MHz": 7.56, "highest_NQR_line_MHz": 2.22}, "O8": {"Vzz_1e21_V_per_m2": 13.7, "asymmetry": 0.07, "Vzz_axis": "towards a neighbouring S", "isotope": "17O", "quadrupole_coupling_size_MHz": 8.47, "highest_NQR_line_MHz": 2.54}, "O9": {"Vzz_1e21_V_per_m2": 12.1, "asymmetry": 0.13, "Vzz_axis": "towards a neighbouring S", "isotope": "17O", "quadrupole_coupling_size_MHz": 7.51, "highest_NQR_line_MHz": 2.24}, "O10": {"Vzz_1e21_V_per_m2": 12.4, "asymmetry": 0.33, "Vzz_axis": "towards a neighbouring S", "isotope": "17O", "quadrupole_coupling_size_MHz": 7.68, "highest_NQR_line_MHz": 2.26}}}, "ground_state": {"method": "r²SCAN+U", "program": "dft", "energy_above_hull_meV_per_atom": 0, "magnetic_order": "ferromagnetic", "kind_of_order_is_decided_in_this_method": false}, "notes_on_the_results": {"notes": ["In 10²¹ V/m², Vzz comes out as +113 (asymmetry 0.20) at Np. That isn't given as a value, since the f shell may be partly filled, and this calculation can't be relied on for which of its orbitals are filled.", "By Löwdin's projections, O3's p orbital along the axis of Vzz holds 1.43 electrons, and the two across it 1.76 each on average; O4's p orbital along the axis of Vzz holds 1.42 electrons, and the two across it 1.76 each on average; O8's p orbital along the axis of Vzz holds 1.43 electrons, and the two across it 1.76 each on average. These counts move charge from anions to cations, so they compare only between sites with like neighbours, and to about 0.03 electron. In our tests such counts followed large changes of a gradient, but not always those of about 10%.", "Where the asymmetry is near 1, Vzz's sign and axis say little.", "The remaining notes are on the crystal's structure and ground state.", "The magnetic order is undecided, since the lowest states are too close to rank with confidence.", "The electrons with a U may settle in several states, and this is the lowest that a search found in this cell.", "The ground state's band edges weren't searched for again with spin–orbit coupling, so its gap with that may be too wide."]}, "run_times": {"this_property": ["r²SCAN+U single point with electric field gradients (60 atoms, 36 k-points, spin-polarised): 2.5 min on 16 vCPUs (AMD EPYC).", "r²SCAN+U single point (60 atoms, 36 k-points, spin-polarised): 3.9 min on 16 vCPUs (AMD EPYC).", "Together these used 1.7 vCPU-hours."]}}